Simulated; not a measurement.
{"formula": "BaGa12Ge4", "space_group": "Im-3", "property": "relaxed structure and formation energy", "method": {"name": "r²SCAN", "program": "dft", "known_error": "On alloys and other crystals with few anions or none in our tests, it missed measured formation enthalpies by 0.05 eV per atom and volumes by 1.5% on average. Its competing phases and elements may have used any of our builds. Put on one zero, their energies agreed within 0.13 meV per atom in nine of ten, but about one magnetic run in fifty ended in another state."}, "notes": ["A learned potential took the relaxation's first steps, and DFT finished it. No distortion of lower symmetry was looked for, except any that an order of spins or orbitals brings, so the crystal may be unstable against one.", "The hull is built from a list of measured and predicted phases of these elements, in the same method. Most of those were relaxed by a learned potential and then loosely by DFT, which in a few left the potential's cell as it was.", "The states at the Fermi level are averaged over about 0.1 eV.", "The formation energy is relative to bcc Ba, α-Ga and diamond Ge.", "Our list of phases has no other structure of this formula, so none was compared."], "values": {"formation_energy_eV_per_atom": -0.035, "energy_above_hull_meV_per_atom": 114, "cohesive_energy_eV_per_atom": 3.07, "band_gap_eV": 0.0, "states_at_fermi_level_per_eV_per_atom": 0.34, "unenhanced_sommerfeld_coefficient_mJ_per_K2_per_mol_of_atoms": 0.8, "density_g_per_cm3": 5.87, "volume_Å3_per_atom": 21.05, "magnetic_order": "none", "dimensions_of_bonding": 3, "is_polar": false, "nearest_neighbours_Å": {"Ga–Ga": 2.51, "Ga–Ge": 2.61, "Ba–Ga": 3.47}, "neighbours": {"Ba": "12 Ga at 3.47 Å", "Ga": "2 Ga at 2.51 and 2.62 Å, 2 Ge at 2.61 Å and 1 Ba at 3.47 Å [4 more Ga at 3.40 Å]", "Ge": "6 Ga at 2.61 Å [octahedron, angles 81 to 99°]"}, "shortest_distances_of_other_pairs_Å": {"Ba–Ge": 3.87}, "lowest_mixture_of_other_formulas": [{"formula": "Ga", "share_of_atoms": 0.471}, {"formula": "BaGa4", "space_group": "I4/mmm", "share_of_atoms": 0.294, "formation_energy_eV_per_atom": -0.509, "structure_is_from": "the Materials Project"}, {"formula": "Ge", "share_of_atoms": 0.235}], "energy_above_that_mixture_meV_per_atom": 114}, "structure": {"cell": {"a": 8.945}, "sites": [["Ba", "2a", 0, 0, 0], ["Ga", "24g", 0, 0.1463, 0.3598], ["Ge", "8c", 0.25, 0.25, 0.25]], "relaxed_in": "r²SCAN", "before_relaxation": {"source": "a calculated one from the Alexandria database", "space_group": "Im-3", "cell": {"a": 9.054}, "sites": [["Ba", "2a", 0, 0, 0], ["Ga", "24g", 0, 0.1467, 0.3584], ["Ge", "8c", 0.25, 0.25, 0.25]]}}, "notes_on_the_results": {"notes": ["No moments survive from a start with parallel spins."]}, "run_times": {"relaxation_and_ground_state": ["The learned potential PET-MAD, first guess at the structure, which DFT may not use (17 atoms): 14 s on 4 vCPUs (AMD EPYC).", "r²SCAN single point, 4 runs (17 atoms): from 10 s (5×5×5 k-mesh, light settings) to 33 s (256 k-points) on 4 vCPUs (Intel Xeon), summing to 77 s.", "r²SCAN relaxation (17 atoms, 5×5×5 k-mesh, 4 steps): 4 s on 16 vCPUs (AMD EPYC).", "r²SCAN single point with band energies (17 atoms, 5×5×5 k-mesh, bands at 59 k-points): 13 s on 16 vCPUs (Intel Xeon).", "Together these used 11 vCPU-minutes."]}}